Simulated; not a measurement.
{"formula": "C11H9N3O2", "space_group": "P2_1", "property": "Bader charges", "method": {"name": "r²SCAN+rVV10, with Bader's analysis of the density", "program": "our DFT code", "known_error": "In our tests on over 100 crystals, our DFT code's and VASP's mean charges of an element differed by 0.01 e in the median, and by about 0.3 e at most, in perchlorates, where our DFT code's match a calculation with all the electrons."}, "notes": ["Sites are numbered by element in the order of the structure's list, and are given only where an element's atoms differ by 0.05 e or more.", "A Bader charge is not an oxidation state: in a salt it's usually smaller, and in an alloy it also counts how the atoms share the space.", "Our own script averages the atoms' charges, and gives any maximum of the density on a bond between two like atoms of a non-metal or metalloid to those atoms."], "caution": "The crystal's structure or ground state is in some doubt; see the notes after the results.", "values": {"mean_charges_e": {"C": 0.3, "H": 0.21, "O": -1.22, "N": -0.92}, "charges_of_unlike_sites_e": {"C1": 0.95, "C2": -0.03, "C3": 0.56, "C4": -0.03, "C5": -0.03, "C6": -0.03, "C7": 2.0, "C8": 0.0, "C9": -0.05, "C10": -0.03, "C11": -0.02, "H1": 0.07, "H2": 0.46, "H3": 0.05, "H4": 0.51, "H5": 0.52, "H6": 0.12, "H7": 0.07, "H8": 0.04, "H9": 0.08, "O1": -1.19, "O2": -1.25, "N1": -0.68, "N2": -0.78, "N3": -1.31}, "mean_basin_volumes_Å3": {"C": 9.4, "H": 5.3, "O": 17.1, "N": 14.6}}, "structure": {"cell": {"a": 6.341, "b": 3.744, "c": 19.506, "beta": 93.17}, "sites": [["C", "2a", 0.005, 0, 0.2404], ["C", "2a", 0.0623, 0.9171, 0.1166], ["C", "2a", 0.0876, 0.1569, 0.3062], ["C", "2a", 0.1346, 0.0448, 0.1812], ["C", "2a", 0.1887, 0.943, 0.0612], ["C", "2a", 0.2893, 0.3316, 0.3102], ["C", "2a", 0.3096, 0.505, 0.5748], ["C", "2a", 0.3359, 0.2061, 0.1897], ["C", "2a", 0.3902, 0.0935, 0.0702], ["C", "2a", 0.4083, 0.3504, 0.2551], ["C", "2a", 0.4629, 0.2243, 0.1334], ["H", "2a", 0.093, 0.2953, 0.8885], ["H", "2a", 0.0828, 0.8151, 0.5284], ["H", "2a", 0.1331, 0.8417, 0.0113], ["H", "2a", 0.2651, 0.3819, 0.6785], ["H", "2a", 0.3088, 0.7418, 0.4826], ["H", "2a", 0.3418, 0.4468, 0.3591], ["H", "2a", 0.3816, 0.8445, 0.8595], ["H", "2a", 0.4907, 0.1074, 0.0271], ["H", "2a", 0.4391, 0.9807, 0.742], ["O", "2a", 0.1654, 0.3347, 0.7641], ["O", "2a", 0.483, 0.3583, 0.5761], ["N", "2a", 0.0128, 0.6525, 0.6365], ["N", "2a", 0.1983, 0.4969, 0.6348], ["N", "2a", 0.2123, 0.6661, 0.5202]], "relaxed_in": "r²SCAN+rVV10", "starting_structure": "a measured one from the Crystallography Open Database"}, "ground_state": {"method": "r²SCAN+rVV10", "program": "our DFT code", "energy_above_hull_meV_per_atom": 230, "magnetic_order": "none"}, "notes_on_the_results": {"notes": ["The remaining notes are on the crystal's structure and ground state.", "Its volume ends 6% smaller than in the measured structure from which it began. The calculation leaves out thermal and zero-point expansion.", "In our tests on crystals of molecules, so narrow a gap in r²SCAN+rVV10 was typically 25 to 40% narrower than HSE06's, which may itself be too narrow."]}, "run_times": {"this_property": ["Our DFT code, r²SCAN+rVV10 single point with Bader charges (50 atoms, 80 k-points): 27 s on 16 vCPUs (AMD EPYC)."]}}